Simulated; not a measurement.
{"formula": "TiSnF6", "space_group": "C2/m", "property": "electric field gradients and quadrupole couplings", "method": {"name": "r²SCAN", "program": "dft", "known_error": "In our tests on 74 crystals, 83 quadrupole couplings of various elements lay typically 10% from the measured ones, and within 25% four times in five, though small ones can be far off."}, "notes": ["The gradients are for atoms at rest. Vzz is the tensor's principal value of largest size. A coupling is the size of eQVzz/h, for the isotope's tabulated quadrupole moment Q (Stone, IAEA, INDC(NDS)-0833, 2021). A site's number counts its element's sites in the structure's order.", "Spin–orbit coupling is left out, which can move the gradients at and beside Sn. In our tests it moved some heavy elements' by next to nothing, and Bi's in Bi₂Se₃ by over half.", "The remaining notes are on the crystal's structure and ground state.", "The gap of a halide in r²SCAN is typically 25 to 35% too narrow, by our tests."], "caution": "The crystal's structure or ground state is in some doubt; see the notes after the results.", "values": {"sites": {"Ti": {"Vzz_1e21_V_per_m2": -0.21, "asymmetry": 0.05, "Vzz_axis": "at 29° to its shortest bond (to F)", "isotope": "49Ti", "quadrupole_coupling_size_MHz": 1.26, "highest_NQR_line_MHz": 0.271}, "Sn": {"Vzz_1e21_V_per_m2": 0.95, "asymmetry": 0.36}, "F1": {"Vzz_1e21_V_per_m2": 6.64, "asymmetry": 0.23}, "F2": {"Vzz_1e21_V_per_m2": 7.34, "asymmetry": 0.08}}}, "structure": {"cell": {"a": 9.772, "b": 6.036, "c": 5.734, "beta": 124.14}, "sites": [["Ti", "2a", 0, 0, 0], ["Sn", "2d", 0, 0.5, 0.5], ["F", "4i", 0.2185, 0, 0.0991], ["F", "8j", 0.056, 0.2195, 0.2712]], "relaxed_in": "r²SCAN", "starting_structure": "a calculated one from the Alexandria database"}, "ground_state": {"method": "r²SCAN", "program": "dft", "energy_above_hull_meV_per_atom": 45, "magnetic_order": "none"}, "notes_on_the_results": {"notes": ["The remaining notes are on the crystal's structure and ground state.", "The crystal's relaxation moved far from the starting structure.", "The crystal lies 45 meV per atom above another structure of this formula, one from our own calculations in space group P-1."]}, "run_times": {"this_property": ["r²SCAN single point with electric field gradients (8 atoms, 288 k-points): 21 s on 4 vCPUs (Intel Xeon)."]}}